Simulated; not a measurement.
{"material": "amorphous Ge₄₆Zn₃₄Ti₂₀ oxide", "family": "optical oxide films and glasses", "design": {"base": "Ge", "second": "Zn", "second_percent": 34, "third": "Ti", "third_percent": 20, "fourth": null, "fourth_percent": 0}, "nominal_atomic_percent": {"Ge": 17.29, "O": 62.41, "Ti": 7.52, "Zn": 12.78}, "method": "One cell of this glass, which learned potentials quenched from the melt and DFT then relaxed. One cell's values scatter about the glass's. Springs kept the hot anions from pairing. So fast a quench leaves more disorder than a real glass has, and the composition may really crystallise or unmix. VASP then calculated the cells in r²SCAN+rVV10 at one k-point, without spin. A cell counts as relaxed if no force is over 0.15 eV/Å. A learned potential proposes how the ions follow a strain or a field, and directions in which it slides are pinned. That can leave one cell's modulus a fifth too high. The moduli are Voigt's averages, an upper bound. Neighbours are counted within 1.32 times the cation's usual distance to its three nearest anions, and their means are over the cations. The mean bond length averages each kind of bond's median. The formation energy is from the elements' crystals and molecules, whose runs had their own cutoff and k-meshes, with no correction. The electrons' responses are plain r²SCAN's. The spectrum is of independent electrons on a finer mesh, with the empty bands raised by HSE06's shift. Tauc's line is fitted where α is 30,000 to 200,000 per cm, and no gap is given where it ends well below the cells' lowest transitions. The index is at 633 nm, from ε∞ in a finite field, with that spectrum's dispersion.", "check_against_measurements": {"summary": "Against measurements on dense films and bulk glasses of oxides and oxynitrides, this method's mean error, and its root-mean-square error in a change, were: density 1% low and 5% (45 cases); Young's modulus 18% low and 21% (29 cases); index 1% high and 3% (34 cases); dielectric constant κ 3% low and 37% (76 cases); Tauc gap 13% low and 23% (31 cases, and 1 with no value). Over amorphous materials of all sorts, they were 1% high and 2% for 50 bond lengths, and 1% high and 13% for 53 coordination numbers. No formation energy or thermal conductivity was compared.", "properties": {"density": {"bar": "met", "least_change_taken_as_resolved": "12%"}, "Young's modulus": {"bar": "missed, with an error in a change of 21% (23% among films), against a bar of 11% and 64% for predicting no change", "least_change_taken_as_resolved": "26%"}, "refractive index": {"bar": "missed, with an error in a change of 4.1% among films, against a bar of 3.5% and 19% for predicting no change", "least_change_taken_as_resolved": "7%"}, "dielectric constant κ": {"bar": "missed, with an error in a change of 37% (45% among films), against a bar of 15% and 90% for predicting no change", "least_change_taken_as_resolved": "57%"}, "Tauc gap": {"bar": "missed, with an error in a change of 23%, against a bar of 9% and 39% for predicting no change", "least_change_taken_as_resolved": "26%"}, "mean bond length": {"bar": "missed, with an error in a change of 2.7% among films, against a bar of 2% and 22% for predicting no change", "least_change_taken_as_resolved": "4%"}, "mean coordination number": {"bar": "missed, with an error in a change of 13% (15% among films), against a bar of 10% and 69% for predicting no change", "least_change_taken_as_resolved": "17%"}}}, "atoms_in_the_cell": {"Ge": 18, "O": 63, "Ti": 7, "Zn": 13}, "density_g_per_cm3": 4.693, "youngs_modulus_gpa": 93.191, "mean_coordination": 4.658, "mean_bond_length_angstrom": 1.896, "formation_energy_ev_per_atom": -2.034, "static_dielectric_constant": 11.389, "refractive_index": 1.938, "tauc_gap_ev": 4.36, "bulk_modulus_gpa": 88.079, "shear_modulus_gpa": 35.202, "electronic_dielectric_constant": 3.632, "hse06_gap_between_levels_at_gamma_ev": 3.87, "failures": [], "structure_from_the_learned_potential": {"cubic_cell_side_angstrom": 10.77, "positions_angstrom": {"Ge": [[2.624, 2.862, 1.531], [1.286, 2.596, 9.341], [4.446, 0.979, 7.773], [7.036, 5.193, 3.569], [8.622, 4.344, 6.074], [4.218, 4.944, 3.789], [0.914, 1.15, 3.518], [3.217, 7.952, 4.066], [7.829, 3.401, 1.251], [4.072, 8.547, 7.177], [6.071, 2.349, 9.958], [9.479, 9.758, 9.147], [6.878, 8.004, 8.74], [5.507, 9.199, 2.028], [0.191, 8.533, 3.696], [6.162, 0.068, 5.467], [10.149, 4.849, 10.431], [0.385, 5.856, 5.507]], "O": [[5.315, 9.326, 5.963], [4.787, 8.492, 3.481], [2.98, 8.158, 5.775], [5.837, 4.495, 4.759], [5.911, 0.099, 2.365], [3.689, 4.939, 5.572], [8.42, 4.325, 10.494], [9.977, 10.203, 0.011], [7.662, 1.183, 5.453], [0.645, 4.962, 4.09], [7.25, 1.875, 0.355], [2.22, 9.872, 10.252], [5.444, 5.651, 2.672], [6.604, 2.933, 2.597], [4.369, 9.329, 0.714], [5.322, 7.026, 6.428], [6.865, 8.207, 1.552], [10.366, 6.21, 9.429], [2.002, 1.949, 0.047], [5.236, 8.66, 8.645], [8.623, 10.747, 2.453], [6.896, 6.535, 9.649], [0.092, 5.048, 1.248], [5.634, 3.969, 10.38], [7.754, 5.135, 1.922], [4.422, 4.981, 8.019], [2.99, 6.285, 3.408], [7.193, 4.804, 7.025], [1.314, 2.69, 2.683], [3.803, 3.244, 3.433], [10.213, 9.868, 4.546], [7.978, 9.017, 9.686], [9.763, 5.534, 6.529], [3.946, 2.425, 7.004], [0.123, 7.519, 5.085], [10.511, 3.24, 9.72], [6.107, 0.601, 7.231], [3.42, 10.34, 7.54], [1.071, 1.338, 8.128], [8.951, 0.342, 8.13], [9.348, 2.726, 1.811], [7.336, 9.672, 4.674], [4.404, 6.642, 10.723], [9.219, 2.818, 6.787], [1.907, 0.911, 4.913], [2.316, 3.972, 8.948], [10.281, 8.241, 2.117], [0.058, 9.019, 8.325], [1.902, 8.788, 3.263], [2.844, 7.867, 8.435], [10.181, 1.651, 4.389], [8.453, 4.257, 4.337], [3.942, 1.643, 1.547], [0.691, 0.17, 2.109], [7.011, 2.638, 8.494], [2.965, 4.474, 1.039], [1.573, 3.367, 6.222], [1.929, 7.521, 0.492], [1.519, 5.962, 6.896], [5.013, 1.111, 4.633], [7.659, 8.044, 7.143], [4.74, 1.227, 9.539], [7.375, 6.749, 4.429]], "Ti": [[5.365, 5.221, 6.551], [7.952, 1.563, 7.333], [6.782, 8.018, 5.548], [2.608, 4.449, 7.111], [3.384, 8.067, 10.312], [5.313, 1.738, 2.868], [8.866, 0.205, 4.163]], "Zn": [[10.336, 4.003, 2.893], [3.903, 4.855, 10.041], [1.772, 5.968, 1.626], [1.615, 10.234, 8.466], [0.912, 9.26, 0.889], [6.2, 6.387, 0.833], [3.466, 0.328, 0.187], [8.62, 9.018, 1.432], [9.842, 0.999, 1.183], [3.256, 2.267, 5.169], [0.385, 1.87, 6.269], [7.201, 4.758, 9.036], [0.865, 7.157, 8.394]]}}, "structure_relaxed_by_dft": {"cubic_cell_side_angstrom": 10.739, "positions_angstrom": {"Ge": [[2.619, 2.859, 1.553], [1.274, 2.588, 9.321], [4.416, 0.982, 7.748], [7.02, 5.173, 3.554], [8.617, 4.331, 6.048], [4.209, 4.927, 3.774], [0.907, 1.12, 3.519], [3.206, 7.933, 4.05], [7.802, 3.39, 1.238], [4.063, 8.512, 7.151], [6.036, 2.332, 9.945], [9.45, 9.726, 9.108], [6.853, 7.989, 8.727], [5.498, 9.163, 2.025], [0.18, 8.514, 3.678], [6.136, 0.079, 5.447], [10.114, 4.842, 10.411], [0.413, 5.847, 5.488]], "O": [[5.303, 9.298, 5.939], [4.787, 8.465, 3.487], [2.958, 8.122, 5.757], [5.821, 4.461, 4.743], [5.907, 0.095, 2.382], [3.683, 4.945, 5.56], [8.383, 4.312, 10.457], [9.962, 10.179, 10.737], [7.628, 1.209, 5.43], [0.667, 4.972, 4.052], [7.235, 1.845, 0.352], [2.211, 9.828, 10.201], [5.431, 5.644, 2.663], [6.583, 2.943, 2.583], [4.34, 9.304, 0.728], [5.306, 7.02, 6.43], [6.856, 8.174, 1.543], [10.328, 6.209, 9.407], [1.979, 1.944, 0.065], [5.215, 8.652, 8.633], [8.599, 10.721, 2.434], [6.889, 6.507, 9.614], [0.083, 5.031, 1.262], [5.616, 3.956, 10.385], [7.747, 5.133, 1.91], [4.425, 4.956, 8.0], [2.979, 6.267, 3.388], [7.184, 4.796, 6.988], [1.299, 2.674, 2.697], [3.777, 3.23, 3.406], [10.191, 9.861, 4.533], [7.946, 9.01, 9.683], [9.758, 5.519, 6.511], [3.925, 2.44, 6.985], [0.125, 7.509, 5.078], [10.462, 3.232, 9.686], [6.081, 0.601, 7.215], [3.401, 10.305, 7.496], [1.067, 1.333, 8.1], [8.923, 0.334, 8.077], [9.322, 2.717, 1.803], [7.32, 9.65, 4.663], [4.416, 6.631, 10.694], [9.207, 2.807, 6.777], [1.902, 0.868, 4.914], [2.31, 3.967, 8.928], [10.238, 8.204, 2.101], [0.051, 8.979, 8.275], [1.895, 8.769, 3.233], [2.839, 7.824, 8.411], [10.143, 1.662, 4.378], [8.45, 4.234, 4.309], [3.936, 1.63, 1.543], [0.695, 0.156, 2.095], [6.962, 2.637, 8.464], [2.951, 4.471, 1.044], [1.576, 3.357, 6.169], [1.923, 7.479, 0.486], [1.532, 5.933, 6.889], [4.983, 1.136, 4.626], [7.658, 8.03, 7.137], [4.7, 1.22, 9.516], [7.355, 6.717, 4.441]], "Ti": [[5.36, 5.212, 6.527], [7.92, 1.569, 7.31], [6.78, 8.004, 5.544], [2.613, 4.418, 7.092], [3.378, 8.036, 10.284], [5.299, 1.733, 2.858], [8.831, 0.223, 4.141]], "Zn": [[10.289, 3.979, 2.914], [3.888, 4.853, 10.026], [1.751, 5.955, 1.658], [1.607, 10.192, 8.413], [0.923, 9.217, 0.89], [6.218, 6.344, 0.83], [3.425, 0.321, 0.198], [8.595, 9.003, 1.384], [9.831, 1.005, 1.158], [3.217, 2.261, 5.152], [0.366, 1.867, 6.258], [7.185, 4.734, 8.988], [0.878, 7.131, 8.377]]}}, "run_times": ["melt and quench on the learned potential PET-MAD-S 1.6 (with VASP's single points, to correct its pressure), 6 runs (98 to 101 atoms): 6,883 to 9,855 s each on 4 vCPUs (AMD EPYC, Intel Xeon).", "r²SCAN+rVV10 relaxation in VASP, 6 runs (98 to 101 atoms): 897 to 2,594 s each on 16 vCPUs (AMD EPYC, Intel Xeon).", "r²SCAN response to a field in VASP, 4 runs (101 atoms): 1,304 to 2,882 s each on 16 vCPUs (AMD EPYC, Intel Xeon).", "r²SCAN+rVV10 force constants in VASP, 4 runs (101 atoms): 1,126 to 1,982 s each on 16 vCPUs (AMD EPYC, Intel Xeon).", "r²SCAN+rVV10 elastic constants in VASP, 6 runs (98 to 101 atoms): 1,934 to 3,219 s each on 16 vCPUs (AMD EPYC, Intel Xeon).", "HSE06 levels in VASP, 4 runs (101 atoms): 372 to 444 s each on 16 vCPUs (AMD EPYC).", "r²SCAN optical spectrum in VASP, 4 runs (101 atoms): 656 to 1,270 s each on 16 vCPUs (AMD EPYC, Intel Xeon)."]}